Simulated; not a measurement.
{"formula": "Na2Tl3GaBr6", "space_group": "C2/m", "property": "relaxed structure and formation energy", "method": {"name": "r²SCAN+rVV10", "program": "our DFT code"}, "notes": ["A learned potential took the relaxation's first steps, and DFT finished it. No distortion of lower symmetry was looked for, except any that an order of spins or orbitals brings, so the crystal may be unstable against one.", "The values with spin–orbit coupling rest on a further run, with no atom moved. All the others leave it out. In our tests on six compounds, our DFT code and VASP differed by 0.01 eV per atom on average in the coupling's effect on the formation energy.", "The hull is built from a list of measured and predicted phases of these elements, in the same method. Most of those were relaxed by a learned potential and then loosely by DFT, which in a few left the potential's cell as it was.", "Without spin–orbit coupling, which lowers free atoms of Tl, Pb, Bi and Po, the cohesive energy is too high.", "A label such as Tl1 counts that element's sites, in the structure's order.", "The formation energy is relative to bcc Na, hcp Tl, α-Ga and solid Br₂.", "Our list of phases has no other structure of this formula, so none was compared.", "Without spin–orbit coupling, the gap in r²SCAN+rVV10 of a halide of Tl or Pb is typically about 10% too narrow.", "With spin–orbit coupling a gap in r²SCAN+rVV10 is usually too narrow, so it needn't be nearer the real one than the gap without."], "values": {"formation_energy_eV_per_atom": -1.128, "energy_above_hull_meV_per_atom": 65, "cohesive_energy_eV_per_atom": 2.9, "band_gap_eV": 2.23, "gap_is_direct": false, "least_direct_gap_eV": 2.27, "density_g_per_cm3": 5.35, "volume_Å3_per_atom": 31.25, "magnetic_order": "none", "formation_energy_with_spin_orbit_eV_per_atom": -1.085, "band_gap_with_spin_orbit_eV": 2.08, "least_direct_gap_with_spin_orbit_eV": 2.13, "dimensions_of_bonding": 3, "is_polar": false, "nearest_neighbours_Å": {"Na–Br": 2.95, "Ga–Br": 3.07, "Tl–Br": 3.22}, "neighbours": {"Na": "6 Br at 2.95 to 3.01 Å [NaBr₆ octahedron, angles 86 to 94°]", "Tl1": "6 Br (4 at 3.25 and 2 at 3.30 Å) [TlBr₆ octahedron, angles 81 to 99°]", "Tl2": "6 Br at 3.22 to 3.36 Å [TlBr₆ octahedron, angles 82 to 97°]", "Ga": "6 Br (4 at 3.07 and 2 at 3.15 Å) [GaBr₆ octahedron, angles 84 to 96°]", "Br1": "2 Na at 3.01 Å, 1 Ga at 3.15 Å and 3 Tl (1 at 3.22 and 2 at 3.32 Å)", "Br2": "3 Na (1 at 2.95 and 2 at 3.00 Å) and 3 Tl at 3.30 Å", "Br3": "1 Na at 2.96 Å, 2 Ga at 3.07 Å and 3 Tl (2 at 3.25 and 1 at 3.36 Å)"}, "lowest_mixture_of_other_formulas": [{"formula": "TlBr", "space_group": "Pm-3m", "share_of_atoms": 0.417, "formation_energy_eV_per_atom": -0.954, "structure_is_from": "the Materials Project"}, {"formula": "NaBr", "space_group": "Fm-3m", "share_of_atoms": 0.333, "formation_energy_eV_per_atom": -1.8, "structure_is_from": "the Materials Project"}, {"formula": "TlGaBr3", "space_group": "P2_1/c", "share_of_atoms": 0.208, "formation_energy_eV_per_atom": -0.938, "structure_is_from": "Alexandria"}, {"formula": "Ga", "share_of_atoms": 0.042}], "energy_above_that_mixture_meV_per_atom": 65}, "structure": {"cell": {"a": 19.602, "b": 4.376, "c": 9.07, "beta": 105.43}, "sites": [["Na", "4i", 0.3302, 0, 0.1645], ["Tl", "2a", 0, 0, 0], ["Tl", "4i", 0.3363, 0, 0.6707], ["Ga", "2c", 0, 0, 0.5], ["Br", "4i", 0.1664, 0, 0.6061], ["Br", "4i", 0.174, 0, 0.064], ["Br", "4i", 0.4867, 0, 0.2563]], "relaxed_in": "r²SCAN+rVV10", "before_relaxation": {"source": "a calculated one from the Alexandria database", "space_group": "C2/m", "cell": {"a": 19.94, "b": 4.516, "c": 9.194, "beta": 104.45}, "sites": [["Na", "4i", 0.3312, 0, 0.1648], ["Tl", "2a", 0, 0, 0], ["Tl", "4i", 0.3342, 0, 0.6697], ["Ga", "2c", 0, 0, 0.5], ["Br", "4i", 0.1652, 0, 0.6042], ["Br", "4i", 0.174, 0, 0.0659], ["Br", "4i", 0.4888, 0, 0.257]]}}, "notes_on_the_results": {"notes": ["Through its 6 Br, Na shares edges with 4 Na, 6 Tl and 2 Ga, and corners with 6 Tl. Through its 6 Br, Tl1 shares edges with 4 Na, 6 Tl and 2 Ga, and corners with 2 Na and 4 Ga. Through its 6 Br, Tl2 shares edges with 4 Na, 6 Tl and 2 Ga, and corners with 5 Na and 1 Ga. Through its 6 Br, Ga shares edges with 4 Na, 6 Tl and 2 Ga, and corners with 6 Tl.", "No moments survive from a start with parallel spins.", "The band gap is indirect, from the zone-boundary point k = (1, 0, 0) to the zone-boundary point k = (0.5, 0.5, 0). The least direct gap lies at the zone-boundary point k = (1, 0, 0). Here k is in the reciprocal axes of the conventional cell."], "on_the_method": {"known_error": "On compounds with a large volume per atom in our tests, it missed measured formation enthalpies by 0.06 eV per atom and volumes by 1.7% on average. Its competing phases and elements may have used any of our builds. Put on one zero, their energies agreed within 0.13 meV per atom in nine of ten, but about one magnetic run in fifty ended in another state."}}, "run_times": {"relaxation_and_ground_state": ["The learned potential PET-MAD, first guess at the structure, which DFT may not use (12 atoms): 7 s on 4 vCPUs (AMD EPYC).", "Our DFT code, r²SCAN+rVV10 single point, 2 runs (12 atoms): 12 s (25 k-points) and 31 s (24 k-points, spin-polarised) on 4 vCPUs (Intel Xeon).", "Our DFT code, r²SCAN+rVV10 relaxation, 2 runs (12 atoms): 6 s (24 k-points, 6 steps) and 6 s (108 k-points, 2 steps) on 16 vCPUs (Intel Xeon).", "Our DFT code, r²SCAN+rVV10 single point with band energies, 2 runs (12 atoms, 24 k-points): 9 s (bands at 43 k-points) and 11 s (bands at 66 k-points) on 16 vCPUs (Intel Xeon).", "Our DFT code, r²SCAN+rVV10 single point with band energies (12 atoms, 24 k-points, bands at 15 k-points): 15 s on 4 vCPUs (Intel Xeon).", "Our DFT code, r²SCAN+rVV10+SOC single point with band energies, 2 runs (12 atoms, 25 k-points): 9 s (with a search for the band edges over many further k-points) and 12 s (bands at 9 k-points) on 16 vCPUs.", "Together these used 18 vCPU-minutes."]}}